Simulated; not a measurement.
{"formula": "Na2Fe(PO4)F", "space_group": "Pbcn", "property": "magnetic ground state among collinear orders", "method": {"name": "r²SCAN+U (U = 2.5 eV on Fe)", "program": "dft", "known_error": "On oxides and halides with a U in our tests, it told rightly whether a magnet has a net moment or is an antiferromagnet in 158 of 184, missed measured ordered moments by 0.3 μB on average, and gave an order to 10 of 11 that really have none. Its competing phases and elements may have used any of our builds. Put on one zero, their energies agreed within 0.13 meV per atom in nine of ten, but about one magnetic run in fifty ended in another state."}, "notes": ["The moments are spins alone, and a site's is that within a sphere whose radius is about 0.4 of its atom's shortest bond.", "A label such as O1 counts that element's sites, in the structure's order.", "In our tests on oxides, the gap in r²SCAN with a U missed measured ones by 0.5 eV on average, and was about as often too wide as too narrow."], "caution": "Some of these results are doubtful; see the notes after them.", "structure": {"cell": {"a": 5.166, "b": 13.868, "c": 11.82}, "sites": [["Na", "8d", 0.2353, 0.2439, 0.1721], ["Na", "8d", 0.2372, 0.3753, 0.9153], ["Fe", "8d", 0.2309, 0.4904, 0.6742], ["P", "8d", 0.2008, 0.1198, 0.9132], ["O", "8d", 0.0986, 0.1061, 0.6014], ["O", "8d", 0.1651, 0.4644, 0.3498], ["O", "8d", 0.218, 0.2832, 0.3644], ["O", "8d", 0.2338, 0.3856, 0.5401], ["F", "4c", 0, 0.1036, 0.25], ["F", "4c", 0, 0.6226, 0.25]], "relaxed_in": "r²SCAN+U (U = 2.5 eV on Fe)", "starting_structure": "a calculated one from the Materials Project"}, "values": {"magnetic_order": "ferromagnetic", "kind_of_order_is_decided_in_this_method": false, "net_moment_μB_per_formula_unit": 4.0, "magnetisation_T": 0.44, "site_moments_μB": {"Fe": 3.44, "O1": 0.03, "O2": 0.04, "F1": 0.06, "F2": 0.05}, "list_of_orders": [{"order": "spins opposed in none of the Fe–Fe pairs at 2.98 Å, all at 4.77 Å and none at 6.94 Å", "energy_meV_per_magnetic_atom": -0.1}, {"order": "spins opposed in none of the Fe–Fe pairs at 2.98 Å, all at 4.77 Å and half at 6.94 Å", "energy_meV_per_magnetic_atom": -0.1}, {"order": "spins opposed in none of the Fe–Fe pairs at 2.98 Å, all at 4.77 Å and all at 6.94 Å", "energy_meV_per_magnetic_atom": -0.1}, {"order": "spins opposed in none of the Fe–Fe pairs at 2.98 Å, half at 4.77 Å and half at 6.94 Å", "energy_meV_per_magnetic_atom": 0.0}, {"order": "parallel spins", "energy_meV_per_magnetic_atom": 0}, {"order": "spins opposed in all of the Fe–Fe pairs at 2.98 Å, none at 4.77 Å and half at 6.94 Å", "energy_meV_per_magnetic_atom": 2.2}]}, "ground_state": {"method": "r²SCAN+U", "program": "dft", "energy_above_hull_meV_per_atom": 0}, "notes_on_the_results": {"notes": ["By their coarse meshes of k-points, the list's energies can be several meV off.", "The magnetic order is undecided, since the lowest states are too close to rank with confidence. One of them has opposed spins and no net moment, and the values are for another.", "No state is clearly lower than this one, of those found from 36 collinear starts. The list's distances and energies, per Fe, are from rougher runs with fewer k-points, on the structure relaxed from parallel spins. With the full k-points, and relaxed only where that promised a gain, the best other state lies 0.1 meV per Fe lower. That is so slight that parallel spins are shown by convention. In the rougher runs, an opposed order at +2.7 meV per Fe has a gap in r²SCAN+U that is 0.29 eV wider than parallel spins'. The list leaves out further states, from 0.0 up.", "The electrons with a U may settle in several states, and this is the lowest that a search found in this cell."]}}